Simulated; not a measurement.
{"material": "amorphous Hf₅₈La₂₁Si₂₁ oxide", "nominal_atomic_percent": {"Hf": 20.03, "La": 7.25, "O": 65.46, "Si": 7.25}, "how_its_cells_were_made": "The learned potential PET-MAD-S 1.6 cooled 6 melts of about 100 atoms (starting temperature 4000 to 4400 K) at 88 to 98 K/ps, with its pressure corrected to DFT's, to 45% of their starting temperature, and then to 300 K in a few ps. VASP, in r²SCAN+rVV10 without spin, then relaxed each glass's atoms and volume at 0 K. Springs kept the hot anions from pairing. So fast a quench leaves more disorder than a real glass has, and the composition may really crystallise or unmix.", "cell": "Number 5 of 6. One cell's values scatter about the glass's.", "atoms_in_the_cell": {"Hf": 20, "La": 6, "O": 63, "Si": 7}, "structure": {"method": "A learned potential's quench, last relaxed in r²SCAN+rVV10 by our DFT code.", "cubic_cell_side_angstrom": 10.674, "positions_angstrom": {"Hf": [[10.28, 5.97, 2.07], [2.67, 4.35, 4.34], [5.59, 5.85, 3.24], [5.95, 0.31, 1.03], [7.99, 4.79, 7.84], [5.5, 9.93, 6.7], [7.41, 7.9, 9.06], [7.88, 0.42, 4.24], [10.43, 0.97, 6.18], [4.68, 9.34, 3.6], [8.92, 8.93, 1.85], [1.03, 9.33, 3.44], [5.36, 3.12, 6.38], [5.01, 2.52, 3.11], [0.33, 4.34, 6.64], [8.11, 3.81, 4.41], [4.69, 4.99, 8.86], [2.66, 4.8, 1.24], [10.45, 3.93, 9.95], [1.92, 7.34, 9.85]], "La": [[7.09, 4.15, 0.52], [0.38, 2.46, 2.8], [7.73, 1.43, 8.2], [1.38, 0.28, 0.02], [9.08, 7.63, 5.3], [2.64, 7.68, 6.25]], "O": [[9.94, 2.56, 7.12], [0.26, 8.11, 2.01], [4.78, 0.54, 2.79], [1.96, 5.45, 5.91], [9.33, 5.15, 0.54], [3.64, 5.67, 2.96], [1.34, 0.42, 4.89], [1.09, 5.82, 0.2], [6.68, 4.16, 2.86], [8.87, 2.45, 1.51], [5.29, 5.33, 6.85], [8.79, 7.16, 2.92], [1.31, 3.59, 8.41], [2.78, 1.65, 9.53], [6.79, 9.56, 8.15], [5.72, 7.73, 3.56], [5.04, 0.04, 9.97], [3.66, 2.17, 5.03], [4.92, 9.01, 1.51], [1.15, 3.35, 0.72], [6.74, 5.86, 9.27], [9.52, 9.79, 3.79], [7.4, 3.48, 6.37], [8.58, 0.18, 6.17], [1.05, 3.2, 5.04], [9.48, 4.51, 3.21], [5.88, 6.39, 1.26], [9.29, 5.08, 5.85], [7.38, 10.28, 2.36], [2.14, 1.45, 7.0], [3.37, 6.89, 0.68], [9.17, 8.24, 8.1], [9.99, 5.19, 8.31], [7.44, 6.83, 7.1], [2.86, 8.58, 3.78], [6.35, 9.93, 4.87], [6.6, 2.09, 4.39], [7.62, 0.82, 10.5], [4.22, 4.38, 10.67], [8.47, 3.51, 9.35], [3.23, 6.39, 8.61], [1.27, 5.05, 2.89], [8.02, 8.37, 0.17], [5.76, 2.26, 1.27], [2.9, 9.13, 10.2], [3.94, 9.35, 7.89], [5.68, 1.22, 6.98], [1.5, 0.25, 2.31], [6.9, 5.88, 4.88], [0.55, 8.18, 5.15], [9.26, 2.0, 4.43], [10.11, 1.74, 9.97], [1.09, 7.79, 7.93], [0.11, 10.33, 7.72], [3.74, 10.3, 5.5], [0.33, 8.82, 9.98], [4.78, 4.21, 4.61], [9.8, 10.65, 1.11], [3.73, 3.45, 7.68], [5.19, 7.82, 6.11], [3.11, 3.16, 2.6], [5.27, 8.06, 9.87], [6.16, 3.5, 8.43]], "Si": [[2.52, 2.49, 8.25], [4.86, 7.55, 0.77], [4.3, 9.4, 9.45], [2.76, 0.92, 5.57], [6.13, 6.52, 6.18], [9.06, 1.26, 0.47], [10.62, 8.87, 8.4]]}}, "density": {"method": "The volume that VASP's r²SCAN+rVV10 gave after the learned potential's quench.", "known_error": "It was 4% from the measured density (root mean square) in 45 oxide glasses and dense films.", "g_per_cm3": 7.66}, "thermal_conductivity": {"method": "Calculated by the harmonic theory of Allen and Feldman, in r²SCAN+rVV10 without spin, by our plane-wave PAW DFT code. That relaxed the cell's atoms again at its volume, to 0.003 eV/Å, and found its force constants by perturbation theory, at 500 eV and Γ. They were interpolated to 4×4×4 wavevectors, with the long-ranged forces of the Born charges. A mode's diffusivity sums its couplings to the others by the heat flux, and we gave that sum's delta function a Gaussian's standard deviation of 1.2 meV, which is four spacings of the lower half of the modes. The modes have Bose–Einstein statistics, and the structure is frozen at every temperature. Anharmonicity, the long free paths of sound waves, any electrons' heat and a film's interfaces are left out.", "known_error": "It usually reads low, and it failed its check on films. For about 55 bulk oxide glasses at room temperature, it gave a median 0.8 of the measured value, and 0.65 to 1.1 for eight in ten. About a quarter of those were measured as diffusivities, which we multiplied by our own heat capacities. For 19 oxide and nitride films the median was 0.8 too, but that range was 0.5 to 1.6, and it predicted the changes between one laboratory's films no better than assuming none. In–Zn and In–Ga–Zn oxides read 0.45 to 0.75, and no oxide of Hf or Zr could be checked. Other temperatures are nearly unchecked, and the cold values can be much lower still, as Si₃N₄'s was at 100 K.", "at_300_k_w_per_m_k": 0.721, "along_x_y_and_z_at_300_k_w_per_m_k": [0.734, 0.673, 0.757], "by_temperature_w_per_m_k": {"100 K": 0.359, "150 K": 0.494, "200 K": 0.595, "250 K": 0.668, "300 K": 0.721, "400 K": 0.787, "500 K": 0.825, "600 K": 0.847}}, "dielectric_response": {"method": "Perturbation theory in r²SCAN+rVV10 by our DFT code, on a shifted 2×2×2 mesh, with the ions' part from the harmonic modes at Γ. One soft mode can dominate that part in a cell.", "known_error": "These weren't themselves checked against measurements. In 356 oxide cells both constants were a median 2% above those of a method in VASP, whose static constant erred by about 25% against measured oxides. That one was 1.6 to 1.8 times too high for five of nine films with much La or Zr, and only 0.4 to 0.6 of the four highest measured constants, those of Nb₂O₅, SrTa₂O₆, LaLuO₃ and a bismuth borate.", "electronic_dielectric_constant": 4.0, "static_dielectric_constant": 16.8, "mean_born_charges_e": {"Hf": 4.9, "La": 4.22, "O": -2.34, "Si": 3.44}}, "run_times": ["r²SCAN+rVV10 relaxation, perturbation theory with a field and Allen–Feldman sums in our DFT code (96 atoms): 691 s on 16 vCPUs (AMD EPYC)."]}